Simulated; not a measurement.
{"formula": "HfFeAl2", "space_group": "P2_1/m", "property": "altermagnetism and spin splitting", "method": {"name": "r²SCAN", "program": "dft", "known_error": "Its classing of a given order agreed with a second analysis for all 137 antiferromagnets in our tests, so it is as sure as the calculated order and structure."}, "notes": ["These values belong to the calculated collinear order, which may well not be the real one, and another order would have others.", "The values leave out spin–orbit coupling.", "The remaining notes are on the crystal's structure and ground state.", "r²SCAN puts the magnetic metals Cr, Fe and Co too low in energy beside many of their compounds, so one that has been made can seem unstable, most of all where that element is among its competing phases.", "r²SCAN can give a metal moments that are too large, or that the real one lacks, and can choose the wrong order."], "values": {"is_altermagnet": false, "largest_spin_moment_within_a_sphere_μB": 2.14}, "structure": {"cell": {"a": 4.132, "b": 6.402, "c": 5.138, "beta": 111.15}, "sites": [["Hf", "2e", 0.0611, 0.25, 0.1455], ["Fe", "2e", 0.8338, 0.25, 0.5892], ["Al", "4f", 0.3859, 0.0507, 0.7239]], "relaxed_in": "r²SCAN", "starting_structure": "a calculated one from the Alexandria database"}, "ground_state": {"method": "r²SCAN", "program": "dft", "energy_above_hull_meV_per_atom": 87, "magnetic_order": "antiferromagnetic"}, "notes_on_the_results": {"notes": ["In the calculated order, spins are parallel out to 3.73 Å, and opposed in all of the Fe–Fe pairs at 4.11 Å and in all at 4.13 Å. The real crystal's pattern can be another.", "It isn't an altermagnet, since a translation takes one spin's atoms to the other's, which makes the two spins' bands the same at every k-point. None of the orders that were searched is one.", "The remaining notes are on the crystal's structure and ground state.", "The crystal's relaxation began in space group Cmcm with 8 atoms in the primitive cell, and didn't keep that symmetry."]}}